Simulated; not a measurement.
{"formula": "FeRuIrGa", "space_group": "F-43m", "property": "Bader charges", "method": {"name": "r²SCAN, with Bader's analysis of the density", "program": "our DFT code", "known_error": "In our tests on over 100 crystals, our DFT code's and VASP's mean charges of an element differed by 0.01 e in the median, and by about 0.3 e at most, in perchlorates, where our DFT code's match a calculation with all the electrons."}, "notes": ["A Bader charge is not an oxidation state: in a salt it's usually smaller, and in an alloy it also counts how the atoms share the space.", "Our own script averages the atoms' charges, and gives any maximum of the density on a bond between two like atoms of a non-metal or metalloid to those atoms.", "Electrons between the atoms, as in an electride, count as an atom's unless the density has a maximum there.", "The values leave out spin–orbit coupling.", "The remaining notes are on the crystal's structure and ground state.", "r²SCAN can give a metal moments that are too large, or that the real one lacks, and can choose the wrong order."], "values": {"mean_charges_e": {"Fe": 0.77, "Ru": -0.38, "Ir": -1.05, "Ga": 0.65}, "mean_basin_volumes_Å3": {"Fe": 9.5, "Ru": 15.5, "Ir": 18.3, "Ga": 10.3}}, "structure": {"cell": {"a": 5.989}, "sites": [["Fe", "4a", 0, 0, 0], ["Ru", "4c", 0.25, 0.25, 0.25], ["Ir", "4d", 0.75, 0.75, 0.75], ["Ga", "4b", 0.5, 0.5, 0.5]], "relaxed_in": "r²SCAN", "starting_structure": "a calculated one from the Alexandria database"}, "ground_state": {"method": "r²SCAN", "program": "our DFT code", "energy_above_hull_meV_per_atom": 0, "magnetic_order": "ferromagnetic"}, "run_times": {"this_property": ["Our DFT code, r²SCAN single point with Bader charges (4 atoms, 16×16×16 k-mesh, spin-polarised): 48 s on 4 vCPUs (AMD EPYC)."]}}